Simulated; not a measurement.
{"film": "amorphous In–Zn oxide (In:Zn = 5:1)", "defect": "an added water molecule", "series": "Water molecules in amorphous In–Zn oxide (In:Zn = 5:1), from site to site", "method": "Plane-wave PAW DFT in our DFT code, at the one k-point (¼, ¼, ¼) and at the film's own fixed lattice. r²SCAN found the structures, with the middle of a smooth cutoff at 330 eV in the searches and then at 540 eV. HSE06, DD-PBE0 and HISS are single points at those structures, at 510 eV. DD-PBE0 has 1/ε∞ = 0.244 of exact exchange, by the film's calculated ε∞, and HISS is a double range-separated hybrid. An even number of electrons was relaxed without spin, and then tested for a lower magnetic state in r²SCAN, but not in the hybrids. \"HSE06, relaxed\" is no single point, but has each structure converged again in HSE06. At each charge DFT relaxed starting structures about the site. Where a first round of those gave a form of the wanted sort, with an even number of electrons, a learned potential proposed more. The lowest form of that sort was taken, which needn't be the lowest in the cell. Where hops were searched, it then settled, step by step, into any lower minimum that it reaches with its charge kept, either over less than 0.2 eV or, if that minimum is no hop away, by a way no higher than its lowest hop. The film wasn't annealed about it. Only the neutral molecule was searched, whole or split into two hydroxyls. For those, each H in turn was also tried on every O within 6 Å of the chosen one, so they needn't be neighbours. The first starts lay within about 3.5 Å of the chosen O, and were followed wherever they relaxed to. No dispersion correction was added, which would lower a molecule's energy in the film. Its turning and rattling are treated as harmonic vibrations, which is crude in a wide void. A formation energy counts from the free molecule at rest. The edges are from a 2×2×2 mesh through Γ. Electrons that spread over more than a quarter of the atoms are the band's, and give no value. Atoms' charges and spins, lengths and harmonic wavenumbers are r²SCAN's, the last with all but the defect's own atoms held. A free energy adds the ideal gases, those atoms' modes and an O₂'s spin states, less the chosen O's three modes for each O of the film that those atoms include or replace, and no other change in the film's vibrations or edges. To see whether the glass itself had relaxed, each of r²SCAN's forms was undone and relaxed, which can miss a gain. A form one hop away wasn't, and may include one. It's the end of a hop that was recorded, and others may end lower. In, Ga and Zn count as bonded to O, F or N within 2.65, 2.35 and 2.5 Å, and to Cl within 0.35 more. Two anions are bonded within 2.1 Å, or 2.3 with Cl. A metal's count of O leaves out an added O₂. Its bond to O is broken or made if it passes that length by 0.15 Å on both sides. Coordinates are in Å from the middle of the defect's anions, or from the O that has most of a lone hole, as are a form's distances to the chosen site and to other forms. The film's change leaves out any atom that is added or taken out, with its bonds.", "film's_making": "The film is modelled by 7 cubic, periodic and stoichiometric cells of 174 atoms, with no surface and no hydrogen of their own. A learned potential cooled each from a melt, at 30 K/ps from 1,900 to 700 K, at no pressure. Most compositions were cooled more slowly, but those like this one then tend to crystallise. 1 more of this film's cells was dropped for beginning to crystallise. r²SCAN relaxed the cells to zero pressure, though a cube keeps a shear stress of about 1 GPa, and aged them: it put a vacancy (neutral, and +2) or a proton at each O, or a hydride beside each metal atom, relaxed, undid that and relaxed again, and kept any form that was over 0.04 eV lower with no O–O or metal–metal bond. A wider search can still find lower ones. A sputtered or ALD film isn't made so, and its structure may differ.", "known_errors": "At 30 sites of ten such defects in three compositions, r²SCAN's search was repeated with up to twice the starts and other random shakes. Of their 55 forms, 51 kept their energy within 0.05 eV. The other four differed by 0.3 to 0.5 eV (20 to 35% of r²SCAN's mean gap), two each way, so a search can miss a lower form. In cells four times as large, relaxed again in r²SCAN at the lower cutoff and with no new search, 55 formation energies moved by 0.13 eV, and 39 levels by 0.12 (root mean squares; both about 9% of that gap). Those of charged added O, of two holes and of two trapped electrons moved by up to 0.5. At the same structures, 16 r²SCAN levels differed in VASP by 0.04 eV, and 47 formation energies by 0.08 (root mean squares; 3 and 6% of that gap).", "lab_check": "No energy or level of this defect in an amorphous film was compared with a measurement, so those and their trends with composition are unchecked. In crystals, the enthalpies of making Zn(OH)₂, GaOOH and In(OH)₃ from their metals' oxides and water vapour were compared with measured ones, at 298 K and with r²SCAN's harmonic modes. HSE06's were 20% off (0.14 eV for each H₂O; a root mean square), within our bar of 0.2 eV, DD-PBE0's 19%, HISS's 18% and r²SCAN's 6%. HSE06's changes between metals were off by 97% of the measured changes (0.2 eV), which misses our bar of 50%, mostly as it binds GaOOH's water too weakly. The other hybrids' were about as far off, and r²SCAN's by 25%.", "cell": {"atoms": "In60 Zn12 O102", "side_Å": 13.26, "film's_density_g/cm³": 6.63}, "site": "cell 7, site 72, an O that was chosen beside its cell's widest void", "cell's_gap_eV": {"r²SCAN": 0.7, "HSE06": 1.76, "DD-PBE0": 2.39, "HISS": 2.64, "HSE06, relaxed": 1.83}, "charges": [{"charge": "0", "starting_structures": "169", "it_is": "two hydroxyls", "its_anions": [{"atom": "O", "its_metals_(and_how_many_O_each_has)": "In at 2.14 Å (6 O), In at 2.16 Å (5 O)", "Bader_charge_e": -1.3}, {"atom": "O", "its_metals_(and_how_many_O_each_has)": "In at 2.29 Å (6 O), In at 2.29 Å (6 O), In at 2.34 Å (5 O)", "Bader_charge_e": -1.3}], "hydrogen": [{"nearest_O_Å": 0.995, "next_O_Å": 1.71, "between_those_O_Å": 2.7, "nearest_O's_metals": "In at 2.29 Å (6 O), In at 2.29 Å (6 O), In at 2.34 Å (5 O)", "other_H_Å": 8.186, "Bader_charge_e": 0.6}, {"nearest_O_Å": 0.998, "next_O_Å": 1.71, "between_those_O_Å": 2.68, "nearest_O's_metals": "In at 2.14 Å (6 O), In at 2.16 Å (5 O)", "other_H_Å": 8.186, "Bader_charge_e": 0.61}], "from_the_chosen_site_Å": 6.06, "film's_change": {"furthest_move": "O by 1.08 Å", "move_over_0.5_Å": "3 O, 1 In and 1 Zn", "bonds_broken": "4 In–O and 1 Zn–O", "bonds_made": "2 In–O and 1 Zn–O"}, "atoms_within_3.5_Å_xyz": "O -1.17 0.09 -0.82; Zn 0.99 0.91 -0.61; O 0.43 0.65 1.28; O 1.40 -1.10 -0.78; In -1.56 0.09 1.25; In 1.39 -1.45 1.33; In -0.47 -1.71 -1.68; O -0.65 -1.75 2.02; O 0.89 2.12 -2.24; Zn -2.14 0.70 -2.35; O 3.08 0.95 -0.78", "its_own_atoms'_wavenumbers_cm⁻¹": [3125, 3055, 1239, 1158, 1008, 872, 516, 366, 319, 317, 302, 191], "formation_energy_eV": {"r²SCAN": -1.19, "HSE06": -0.91, "DD-PBE0": -0.91, "HISS": -1.09, "HSE06, relaxed": -0.93}, "to_add_for_a_free_energy_eV": {"against": "0.01 bar of H₂O", "100 °C": 0.84}, "lowest_form_of_the_other_sort": {"it_is": "a whole molecule", "its_anions": [{"atom": "O", "its_metals_(and_how_many_O_each_has)": "In at 2.31 Å (6 O)", "Bader_charge_e": -1.26}], "hydrogen": [{"nearest_O_Å": 0.97, "next_O_Å": 1.94, "between_those_O_Å": 2.46, "nearest_O's_metals": "In at 2.31 Å (6 O)", "other_H_Å": 1.632, "Bader_charge_e": 0.6}, {"nearest_O_Å": 1.024, "next_O_Å": 1.47, "between_those_O_Å": 2.49, "nearest_O's_metals": "In at 2.31 Å (6 O)", "other_H_Å": 1.632, "Bader_charge_e": 0.63}], "from_the_chosen_site_Å": 2.27, "film's_change": {"furthest_move": "O by 0.24 Å"}, "atoms_within_3.5_Å_xyz": "O 0.00 0.00 0.00; H -0.28 -0.42 -0.83; H -0.45 0.91 0.09; In -1.41 -1.28 1.31; O -0.80 -2.27 -0.54; O -0.89 2.30 0.33; O -0.49 0.18 2.68; O 2.28 0.80 -1.45; In 1.22 2.54 -0.60; O 2.31 -1.41 1.17; O 2.21 1.53 1.21; O -2.96 0.05 0.42; In 1.56 0.04 2.59; In 1.12 -3.01 0.20; Zn 1.80 -0.71 -2.60; In -2.73 1.92 -0.74; In 3.43 -0.14 -0.04; In -1.10 2.18 2.47", "its_own_atoms'_wavenumbers_cm⁻¹": [3658, 2531, 1562, 1170, 697, 593, 342, 276, 221], "formation_energy_eV": {"r²SCAN": -0.06, "HSE06": 0.29, "DD-PBE0": 0.28, "HISS": 0.21, "HSE06, relaxed": 0.3}, "to_add_for_a_free_energy_eV": {"against": "0.01 bar of H₂O", "100 °C": 0.84}}}], "two_hydroxyls_over_the_whole_molecule_eV": {"r²SCAN": -1.13, "HSE06": -1.2, "DD-PBE0": -1.19, "HISS": -1.3, "HSE06, relaxed": -1.23}, "notes": ["At charge 0, the film doesn't go back once the defect is undone, but in r²SCAN stays 0.21 eV over where it began."], "note_on_the_runs": "A run of rough relaxations has up to four, with the time of all and the steps of the longest.", "run_times": ["rough r²SCAN relaxations of a search, in our DFT code, 47 runs (174 to 177 atoms): 125 to 1,751 s each on 4 vCPUs (AMD EPYC, Intel Xeon).", "relaxations with a learned potential, and not DFT (177 atoms): 8 s on one shared H100.", "r²SCAN relaxation and single point, in our DFT code, 3 runs (174 to 177 atoms): 238 to 707 s each on 8 vCPUs (AMD EPYC, Intel Xeon).", "single points in HSE06, DD-PBE0, HISS, with the search for lower states, in our DFT code, 2 runs (177 atoms): 39 to 43 s each on one H100.", "HSE06 relaxation and single point, in our DFT code, 2 runs (177 atoms): 24 to 26 s each on one H100.", "r²SCAN force constants by finite differences, in our DFT code, 3 runs (174 to 177 atoms): 251 to 777 s each on 8 vCPUs (AMD EPYC).", "the molecule H₂O in each method, with its modes, in our DFT code (3 atoms): 172 s on 8 vCPUs (AMD EPYC).", "rough r²SCAN relaxations of a search, in our DFT code (174 atoms): 8 s on one H200.", "r²SCAN relaxation and single point, in our DFT code (174 atoms): 17 s on one H200.", "single points in HSE06, DD-PBE0, HISS, with the search for lower states, in our DFT code (174 atoms): 43 s on one H200.", "HSE06 relaxation and single point, in our DFT code (174 atoms): 25 s on one H200.", "single points in r²SCAN, HSE06, DD-PBE0, HISS, with the search for lower states, in our DFT code (174 atoms): 135 s on one H200.", "single points in HSE06, with the search for lower states, in our DFT code (174 atoms): 39 s on one H200."]}